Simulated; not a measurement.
{"title": "Diffusion of Be through HfC, as an interstitial", "series": ["Be in conducting carbides, between the sites", "Guests in HfC, between the sites"], "method": "Plane-wave PAW DFT in our DFT code, in a neutral periodic cell of the ideal crystal, of fixed size, at 0 K, with no zero-point energy or spin–orbit coupling. The learned potential PET-OMat-S 1.0 proposed starting structures, and gives none of the values. r²SCAN relaxed them with quicker settings: a 2×2×2 k-mesh, a smearing of 0.2 eV, coarser grids, larger cores for a host's late metals, and plane waves that fade out around 390 eV. r²SCAN's energies are single points at those structures, on a 5×5×5 mesh (interpolated from a coarser one) with that cutoff at 390 eV and a search for lower electronic and magnetic states, and are extrapolated from a smearing of 0.1 eV to none. PBEsol, RPBE and optB86b-vdW gave single points on the coarse mesh, with spin only where r²SCAN has moments and with those structures stretched to each one's own lattice, and take r²SCAN's correction for the mesh.", "search": "The potential found 6 forms and tried 12 paths between them. r²SCAN then made 9 relaxations, screened the saddles that could matter by single points, and made 1 climbing-image elastic band, from bent starts. No saddle's vibrations were calculated. The search lets the guest push out a host atom that stays near, but adds no other defect to the ideal crystal. This is diffusion through the perfect lattice, while in a real film grain boundaries are often much faster.", "definitions": "The migration barrier is the highest saddle of the lowest path found on which the guest can travel without end, over the defect's lowest form. The highest saddle over the guest's own element is the solution energy plus the barrier. The guest comes from hexagonal close-packed Be. The host's formation energy takes its carbon from diamond. A relaxation volume is by how much the defect would swell a free crystal, and directions are on the conventional cell's three axes.", "known_errors": "Interstitials' barriers in compounds haven't been checked against measurements. In tests, a final mesh 1.6 times as dense moved 9 barriers by 0.01 eV on average (0.4% of their size, and 0.03 eV at most), and 21 vacancies' formation energies by 0.03 eV on average (1.4% of their size, and 0.13 eV at most). Cells of twice the size moved 14 barriers by 0.09 eV on average (3.0% of their size, and 0.39 eV at most), and 12 vacancies' formation energies by 0.07 eV on average (2.3% of their size, and 0.29 eV at most). VASP in our DFT code's place moved 7 barriers by 0.01 eV on average (0.3% of their size, and 0.02 eV at most), and 4 vacancies' formation energies by 0.01 eV on average (0.3% of their size, and 0.02 eV at most). The search can miss a lower path or form. Of 53 routes that a test searched again, twice as hard and with other potentials, 4 ended with a saddle or a resting form over 0.1 eV lower, and 2 with one that much higher, by up to 23% of the barrier. ", "host": {"name": "HfC", "structure": "rock salt", "space_group": "Fm-3m (225)", "r²SCAN lattice constants, Å": [4.641, 4.641, 4.641], "r²SCAN bulk modulus, GPa": 245, "supercell": "128 sites, at least 13.13 Å from their images", "formation energy, eV per atom": {"r²SCAN": -1.14, "PBEsol": -1.0, "RPBE": -0.97, "optB86b-vdW": -1.05}, "r²SCAN mean Bader charges, e": {"Hf": 2.07, "C": -2.07}, "r²SCAN chemical potentials, in eV from the pure elements'": {"Hf-rich (where C vacancies cost nothing)": {"Hf": -0.84, "C": -1.44}, "C-rich": {"Hf": -2.28, "C": 0.0}}}, "values": {"migration barrier, eV": {"r²SCAN": 1.72, "PBEsol": 1.81, "RPBE": 1.64, "optB86b-vdW": 1.7}, "solution energy, eV": {"r²SCAN": 2.83, "PBEsol": 2.75, "RPBE": 2.73, "optB86b-vdW": 2.78}, "highest saddle over the guest's own element, eV": {"r²SCAN": 4.55, "PBEsol": 4.56, "RPBE": 4.37, "optB86b-vdW": 4.48}, "directions": "That barrier is for travel in all three dimensions.", "agreement": "r²SCAN, PBEsol, RPBE and optB86b-vdW put the migration barrier from 1.64 to 1.81 eV, a spread of 10% of r²SCAN's value."}, "rates": {"about": "Each is log₁₀ of a rate in s⁻¹, as ν exp(−E/kT) with that functional's energy. ν is 13 THz, the frequency in a sine-shaped well of the limiting hop's r²SCAN height, length and mass. That leaves out the entropy and the number of equivalent hops, which can add two or more decades, and an error of 0.1 eV is 0.75 decades at 400 °C.", "one interstitial's passages over the highest saddle": {"100 °C": {"r²SCAN": -10.1, "PBEsol": -11.3, "RPBE": -9.1, "optB86b-vdW": -9.8}, "400 °C": {"r²SCAN": 0.2, "PBEsol": -0.4, "RPBE": 0.8, "optB86b-vdW": 0.4}, "800 °C": {"r²SCAN": 5.0, "PBEsol": 4.6, "RPBE": 5.4, "optB86b-vdW": 5.1}}}, "the lowest form, in r²SCAN": {"form": "The guest lies off the sites, 2.0 Å from the nearest.", "guest's nearest atoms' distances, Å": {"C": [1.9, 1.9, 1.9, 1.91], "Hf": [2.22, 2.23, 2.23, 2.23]}, "guest's Bader charge, e": 1.56, "guest's Bader volume, Å³": 1.6, "guest's moment, μB": 0.0, "relaxation volume, Å³": 7.8, "atoms around the guest (x y z from it, Å)": "C -1.10 1.09 1.09; C 1.09 1.09 -1.10; C 1.09 -1.10 1.09; C -1.10 -1.10 -1.10; Hf 1.28 1.28 1.28; Hf -1.29 1.27 -1.29; Hf -1.29 -1.29 1.27; Hf 1.27 -1.29 -1.29"}, "the highest saddle, in r²SCAN": {"on a hop in which": "the guest moves 2.31 Å", "guest's nearest atoms' distances, Å": {"C": [1.63, 1.63], "Hf": [2.08, 2.08]}, "guest's Bader charge, e": 1.53, "guest's Bader volume, Å³": 1.8, "guest's moment, μB": 0.0, "relaxation volume, Å³": 10.9, "atoms around the guest (x y z from it, Å)": "C -1.15 1.15 0.00; C 1.15 -1.15 0.00; Hf 1.47 1.47 0.00; Hf -1.47 -1.47 0.00; Hf -1.15 1.15 -2.28; Hf -1.15 1.15 2.28; Hf 1.15 -1.15 2.28; Hf 1.15 -1.15 -2.28; C 1.19 1.19 2.30; C -1.19 -1.19 -2.30; C -1.19 -1.20 2.30; C 1.20 1.19 -2.30"}, "path": {"about": "Energies here are r²SCAN's with the quicker settings, over form A, which is the lowest with the final ones. These hops can be repeated without end, and each round advances the guest by 2.32 Å along [0 0 1] on average.", "forms": {"A": {"energy, eV": 0.0, "form": "The guest lies off the sites, 2.0 Å from the nearest."}}, "hops": [{"from": "A", "to": "A", "in which": "the guest moves 2.31 Å", "top, eV": 1.72}]}, "run_times": ["r²SCAN relaxation of the perfect supercell, in our DFT code (128 atoms): 133 s on 16 vCPUs (AMD EPYC).", "r²SCAN single points at the full cutoff, on the fine mesh with a search for lower electronic states, and on the coarse mesh, in our DFT code (128 atoms): 695 s on 32 vCPUs (AMD EPYC).", "single points in PBEsol, RPBE, optB86b-vdW, in our DFT code (128 atoms): 339 s on 8 vCPUs (AMD EPYC).", "relaxations of a reference crystal or molecule in each functional, in our DFT code, 8 runs (2 to 8 atoms): 4 to 20 s each on 8 vCPUs (AMD EPYC).", "a search for forms and paths with the learned potential PET-OMat-S 1.0, which only proposes structures (129 atoms): 216 s on 8 vCPUs (Intel Xeon).", "a stretch of the search for the lowest path, which is many r²SCAN relaxations and elastic bands, in our DFT code (129 atoms): 65 s on one H100.", "r²SCAN single points at the full cutoff, on the fine mesh with a search for lower electronic states, and on the coarse mesh, in our DFT code, 2 runs (129 atoms): 37 to 39 s each on one H100.", "single points in PBEsol, RPBE, optB86b-vdW, in our DFT code (129 atoms): 16 s on one H100."]}